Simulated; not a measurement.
{"formula": "C15H12ClNO2", "space_group": "C2", "property": "effective masses", "method": {"name": "r²SCAN+rVV10 without spin–orbit coupling or phonons, as the bare bands' conductivity masses, averaged over each edge's carriers at 300 K", "program": "The DFT code and BoltzTraP2 26.3.1"}, "notes": ["A carrier's mass is the harmonic mean over directions.", "The distance to the next band is the least at one k-point, among the states within 0.1 eV of the edge.", "A density-of-states mass gives the effective density of states at 300 K, and can lie under the conductivity mass where a band isn't parabolic.", "Values are capped at 50 mₑ. A heavier mass is only rough, and the interpolation's noise can make it far too light.", "Coordinates of k are in the reciprocal axes of the conventional cell.", "The remaining notes are on the crystal's structure and ground state.", "In a crystal of molecules, the gap in r²SCAN+rVV10 was typically 35 to 45% narrower than by G₀W₀ in our tests."], "values": {"electron_mass_mₑ": 4.1, "electron_masses_by_direction_mₑ": {"along b": 1.6, "at 6° from the normal to the bc plane": 16, "at 6° from c": 26}, "electron_density_of_states_mass_mₑ": 4.6, "effective_density_of_conduction_states_at_300_K_per_cm3": 2.5e+20, "conduction_bottom_at": "Γ", "distance_to_the_next_conduction_band_eV": 0.01, "hole_mass_mₑ": 32, "hole_masses_by_direction_mₑ": {"along b": 21, "at 11° from the normal to the ab plane": 26, "at 11° from a": "over 50"}, "hole_density_of_states_mass_mₑ": 13, "effective_density_of_valence_states_at_300_K_per_cm3": 1.2e+21, "valence_top_at": "zone-boundary point k = (0.5, 0.5, 0)", "distance_to_the_next_valence_band_eV": 0.04}, "structure": {"cell": {"a": 17.938, "b": 4.837, "c": 14.933, "beta": 106.18}, "sites": [["C", "4c", 0, -0.004, 0.2442], ["C", "4c", 0.0415, 0.3102, 0.1372], ["C", "4c", 0.0686, 0.163, 0.2318], ["C", "4c", 0.0865, 0.3282, 0.3975], ["C", "4c", 0.1052, 0.3514, 0.3132], ["C", "4c", 0.121, 0.5, 0.472], ["C", "4c", 0.1609, 0.5494, 0.3083], ["C", "4c", 0.1685, 0.2326, 0.1141], ["C", "4c", 0.1742, 0.7016, 0.4655], ["C", "4c", 0.174, 0.6174, 0.8135], ["C", "4c", 0.1942, 0.7241, 0.3824], ["C", "4c", 0.2034, 0.0311, 0.0726], ["C", "4c", 0.2137, 0.3776, 0.191], ["C", "4c", 0.2081, 0.8197, 0.7719], ["C", "4c", 0.2179, 0.4759, 0.8915], ["H", "4c", 0.0181, 0.8593, 0.3046], ["H", "4c", 0.0233, 0.8671, 0.817], ["H", "4c", 0.0463, 0.1313, 0.7474], ["H", "4c", 0.0447, 0.1767, 0.4059], ["H", "4c", 0.0671, 0.3629, 0.0134], ["H", "4c", 0.1137, 0.0178, 0.2257], ["H", "4c", 0.1127, 0.5713, 0.7866], ["H", "4c", 0.1682, 0.9155, 0.0135], ["H", "4c", 0.1748, 0.9371, 0.7123], ["H", "4c", 0.1999, 0.8368, 0.5238], ["H", "4c", 0.1907, 0.3187, 0.9233], ["H", "4c", 0.2356, 0.8779, 0.3736], ["O", "4c", 0.0241, 0.4125, 0.89], ["O", "4c", 0.18, 0.5947, 0.2262], ["N", "4c", 0.0889, 0.2949, 0.0811], ["Cl", "4c", 0.0974, 0.4581, 0.5765]], "relaxed_in": "r²SCAN+rVV10", "starting_structure": "a measured one from the Crystallography Open Database"}, "ground_state": {"method": "r²SCAN+rVV10", "program": "dft", "energy_above_hull_meV_per_atom": 248, "magnetic_order": "none"}, "notes_on_the_results": {"notes": ["Holes, whose edge lies at the zone-boundary point k = (0.5, 0.5, 0): 21.1 mₑ along b, 25.7 at 11° from the normal to the ab plane and 110 at 11° from a, with a harmonic mean of 31.6. Their density-of-states mass, with all bands and valleys, is 12.9 mₑ. At the edge's own wavevector, the next band lies 0.09 eV lower. Among the states within 0.1 eV of the edge, that vertical distance falls to about 0.04 eV."], "on_the_method": {"known_error": "We have no test on crystals of molecules or on bands as narrow as its electrons' and holes', whose masses depend strongly on the functional, and whose real carriers often hop as small polarons."}}, "run_times": {"this_property": ["r²SCAN+rVV10 single point with band energies, 5 runs (62 atoms, 25 k-points): from 12 s (bands at 2 k-points) to 1.7 min (bands at 320 k-points) on 16 vCPUs (AMD EPYC), summing to 4.8 min.", "BoltzTraP2, band interpolation and Boltzmann transport (62 atoms, 9 bands, 119 irreducible k-points): 4 s on 4 vCPUs (AMD EPYC).", "Together these used 77 vCPU-minutes."]}}